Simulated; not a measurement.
{"formula": "Sr4BiI5", "space_group": "C2/m", "property": "point defect", "of": {"defect": "Te on I's site", "site": ["I", "4i", 0.3322, 0, 0.1509]}, "method": {"name": "HSE06 supercell at one k-point, with the atoms held where r²SCAN+rVV10 left them after a search in PBEsol, and corrected for its size", "program": "VASP 6.6.1, with our DFT code for the band gap and the permittivities, and pydefect 0.10.1 for the correction", "known_error": "Only two deep acceptors' levels were checked, which were 0.06 and 0.13 eV deeper than measured; it binds localised holes less deeply than our study in r²SCAN, by up to 2 eV in the widest gaps."}, "notes": ["Only the nearest neighbours are listed, so longer bonds may be left out.", "The remaining notes are on the crystal's structure and ground state.", "Without spin–orbit coupling, the gap in r²SCAN+rVV10 of a compound of Pb, Bi or Po can be far wider than the real one, as it is in PbTe and Bi₂Te₃.", "With spin–orbit coupling a gap in r²SCAN+rVV10 is usually too narrow, so it needn't be nearer the real one than the gap without."], "caution": "Some of these results are doubtful; see the notes after them.", "values": {"host_band_gap_eV": 1.99, "stable_charges": [0, -1], "further_charges_may_be_stable": true, "transition_levels": [{"charges": "0/-1", "above_valence_band_eV": null, "below_conduction_band_eV": null}]}, "structure": {"cell": {"a": 20.584, "b": 4.78, "c": 9.294, "beta": 106.03}, "sites": [["Sr", "4i", 0.1651, 0, 0.1063], ["Sr", "4i", 0.4955, 0, 0.7559], ["Bi", "2a", 0, 0, 0], ["I", "2c", 0, 0, 0.5], ["I", "4i", 0.3322, 0, 0.1509], ["I", "4i", 0.3278, 0, 0.6485]], "relaxed_in": "r²SCAN+rVV10", "starting_structure": "a calculated one from the Open Quantum Materials Database"}, "ground_state": {"method": "r²SCAN+rVV10", "program": "our DFT code", "energy_above_hull_meV_per_atom": 7, "magnetic_order": "none"}, "repeats": [{"of": "the study of a defect in HSE06", "report": ["Where the record gives no value, any figure that this repeat has for it isn't a value either.", "Our DFT code repeated one HSE06 run for each charge that counts, on the structure that was picked from VASP's runs, with its own PAW files. Counting from the valence-band top, it has (0/−1) not settled (not settled). VASP's values are in brackets. The gap, the step from the supercell's k-point to the true valence-band top and the permittivity weren't repeated. Our DFT code's orbitals weren't examined, so VASP's runs decide which states count.", "These further numbers aren't settled. A state at a charge of 0 isn't counted, since a carrier is bound less than in r²SCAN with its self-interaction taken out. If it is counted, then by our DFT code's own states, at 0 and −1, (0/−1) lies 0.22 eV above the valence-band top.", "The repeat doesn't remove any doubt that the notes give."], "run_times": {"this_calculation": ["Our DFT code, HSE06 single point, 3 runs (50 atoms, 1 k-point): from 3.1 min to 7.3 min (spin-polarised) on 16 vCPUs (Intel Xeon), summing to 14 min.", "pydefect, finite-size charge corrections: 2 s on 4 vCPUs (Intel Xeon).", "Our DFT code, r²SCAN+rVV10 single point with band energies (10 atoms, 48 k-points, bands at 26 k-points): 10 s on 16 vCPUs (Intel Xeon).", "Together these used 3.7 vCPU-hours."]}}], "notes_on_the_results": {"notes": ["Charges from +1 to −1 were calculated, in a supercell of 50 atoms whose images lie 12.5 Å apart. There, at one mean-value k-point, away from Γ, VASP relaxed ten defect structures with PBEsol, and then, with r²SCAN+rVV10, the best at each charge that the defect held. A relaxation stops, often at its first step in the second functional, once it is predicted to gain under 4 meV more in the first or 8 meV in the second, and that gain is counted. One that runs out of steps may have up to 50 meV left. The size correction (after Kumagai and Oba) uses a static permittivity of 6.2 to 8.0 by axis. Of three sites it is on the one that is lowest at a charge of −1, by 0.05 and 0.47 eV in PBEsol. Its other charges were started only there, and on another site its levels may differ.", "VASP then ran HSE06 on three of the defect's structures and on the perfect cell, with the atoms held. Those are the states that were stable in r²SCAN or might become so, and the hybrid hasn't tested any other charge. The valence-band top is the perfect cell's highest level, moved by r²SCAN's step from its k-point to the true top, and the gap of 2.0 eV is HSE06's by our DFT code. These values leave out spin–orbit coupling, which narrows the ground state's gap by 0.28 eV.", "As the Fermi level rises through the gap, the defect's charge goes from 0 to −1. (0/−1) isn't settled: at a charge of 0, the study in r²SCAN, with self-interaction taken out, traps its hole, and the hybrid binds it less than that study does, and by under 0.6 eV if at all, on a structure from that study. It isn't known whether the defect can turn positive.", "Counting from the valence-band top, the study from r²SCAN+rVV10's energies, in the same gap, has (0/−1) at 0.47 eV. That study's energy at a charge of 0 isn't plain r²SCAN's, whose self-interaction tends to spread a carrier. The trapped hole's energy is taken from its orbital, as calculated in the same structure without that carrier.", "At a charge of −1, it has 4 Sr at 3.17 to 3.25 Å, where I had 4 Sr at 3.35 to 3.41 Å.", "With self-interaction taken out, the study in r²SCAN traps a hole 0.47 eV from the valence-band top, at a charge of 0. Methods can differ by half an eV or more on such a carrier, even on one structure.", "These further numbers aren't settled. A state at a charge of 0 isn't counted, since a carrier is bound less than in r²SCAN with its self-interaction taken out. If it is counted, then by HSE06's own states, at 0 and −1, (0/−1) lies 0.22 eV above the valence-band top.", "No starting structure put a second hole into the first one's distortion, so a state with two may lie lower than any here, which would deepen its level or add one."]}, "run_times": {"this_property": ["Our DFT code, r²SCAN single point, 2 runs (10 atoms): 7 s (24 k-points) and 32 s (96 k-points) on 4 vCPUs.", "Our DFT code, r²SCAN single point with band energies (10 atoms, 24 k-points, bands at 74 k-points): 14 s on 16 vCPUs (Intel Xeon).", "Our DFT code, r²SCAN single point with band energies, 2 runs (10 atoms): 13 s (48 k-points, bands at 4 k-points) and 30 s (24 k-points, bands at 37 k-points) on 4 vCPUs (Intel Xeon).", "Our DFT code, HSE06 single point with band energies (10 atoms, 30 k-points, bands at 2 k-points): 2.5 min on 16 vCPUs (Intel Xeon).", "Our DFT code, r²SCAN DFPT Γ-point phonons, permittivity and Born charges with their ground state (10 atoms, 36 k-points, further k-points of its own for the field's response): 2.2 min on 16 vCPUs (Intel Xeon).", "pydefect, finite-size charge corrections, 19 runs: 2 to 4 s each on 4 vCPUs, summing to 42 s.", "Its runs, timed or not, include those on the perfect crystal, and the semilocal search for the defect's structures."]}}